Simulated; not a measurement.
{"material": "amorphous Al₂Hf₂O₇ on GaN", "family": "amorphous insulators on GaN and silicon carbide", "design": {"channel": "GaN", "host": "Hf", "guest": "Al", "share": 0.5, "nitrogen": 0}, "what": "one cell of amorphous Al₂Hf₂O₇", "formula": "Al20Hf20O70", "method": "Quenched from the melt with the learned potential PET-MAD, which also gave the vibrations, and relaxed with its cell in r²SCAN (our DFT code). The gap with vibrations is from one snapshot, so its difference from the gap at rest is noisy. A gap is at Γ. It passes over one filled level for every 20 anions, and up to as many empty ones that are spread over fewer than ten atoms. The optical permittivity is from r²SCAN in VASP.", "check_against_measurements": {"summary": "Barriers for holes were compared with 18 photoemission values from three groups, mostly of simple oxides on GaN. A change of insulator within one group's values was 0.63 eV off, against 1.03 eV for predicting no change, but among the metal oxides alone it was hardly better than predicting no change. Barriers for electrons failed the same check (1.6 eV off, no better than no change), and oxynitrides, the interface's own dipole and the other properties are unchecked.", "properties": {"barrier for holes": {"bar": "missed, with an error in a change of 0.63 eV, where 0.5 was allowed and predicting no change gives 1.03", "least_change_taken_as_resolved": "0.65 eV"}}, "failed": {"barrier for electrons": "an error in a change of 1.63 eV, against a bar of 0.50 and 1.60 for predicting no change"}}, "known_limit": "Against 12 measured cases on GaN and SiC, ten of this method's conduction edges were within about 0.8 eV, as often high as low. MgO's was about 3 eV too low, and that of an oxide of Al and Ti 1.5 eV too high. So a change in the barrier for electrons between insulators was no better than predicting none.", "caveats": ["By our own rule, a cell is partly crystallised if its cations' strongest Bragg peak is over half a perfect crystal's. Glassy ones have 0.15 to 0.4 of it, and some lie between.", "The hybrid's gaps of these glasses can miss those of real films by about 2 eV either way. Silica's is 9.9 eV against a measured 8.9 (Afanas'ev and Stesmans, 2000), and MgO's barriers on GaN are 2.3 eV for holes and 0.1 for electrons, against a measured 1.2 and 2.8 (Supardan and colleagues, 2019)."], "quench_ps": 13.8, "partly_crystallised": false, "density_g_cm3": 6.605, "optical_permittivity_zz": 3.562, "gap_ev": {"r2scan": 4.712, "hse06": 5.762, "dielectric_dependent_pbe0": 6.805, "dielectric_dependent_pbe0_with_vibrations": 6.727}, "cations": {"Al": {"anions_around": 4.6, "median_bond_angstrom": 1.808}, "Hf": {"anions_around": 6.6, "median_bond_angstrom": 2.128}}, "largest_force_left_ev_angstrom": 0.027, "structure_from_learned_potential": {"lattice_angstrom": [[10.969, 0.0, 0.0], [0.0, 10.969, 0.0], [0.0, 0.0, 10.969]], "sites_fractional": [["O", 0.7333, 0.0689, 0.5958], ["O", 0.1967, 0.3906, 0.5133], ["O", 0.6521, 0.5876, 0.9944], ["O", 0.3392, 0.4156, 0.8279], ["O", 0.7647, 0.4829, 0.4072], ["Al", 0.8196, 0.0378, 0.1985], ["O", 0.9248, 0.3694, 0.2627], ["O", 0.1515, 0.3417, 0.2653], ["O", 0.6757, 0.3422, 0.1348], ["Hf", 0.7596, 0.6913, 0.4604], ["O", 0.778, 0.2688, 0.4911], ["Al", 0.0032, 0.8765, 0.5022], ["O", 0.9471, 0.9695, 0.6215], ["O", 0.0989, 0.3746, 0.765], ["Al", 0.164, 0.6685, 0.1069], ["O", 0.5368, 0.0443, 0.3837], ["Al", 0.573, 0.4523, 0.0598], ["Hf", 0.0218, 0.2868, 0.1284], ["Al", 0.4526, 0.0719, 0.9956], ["Hf", 0.3657, 0.3648, 0.4787], ["Al", 0.0525, 0.5765, 0.55], ["O", 0.4783, 0.087, 0.1586], ["O", 0.2531, 0.5694, 0.0053], ["Al", 0.0926, 0.2955, 0.6023], ["O", 0.6015, 0.36, 0.9145], ["O", 0.0302, 0.2406, 0.4404], ["O", 0.8345, 0.9655, 0.8917], ["O", 0.9274, 0.3914, 0.9888], ["O", 0.8566, 0.4587, 0.7594], ["O", 0.9713, 0.2012, 0.6629], ["O", 0.0308, 0.0089, 0.414], ["Al", 0.6453, 0.6961, 0.8633], ["O", 0.1642, 0.0802, 0.7969], ["O", 0.3743, 0.4604, 0.3225], ["O", 0.5406, 0.5664, 0.1803], ["O", 0.3862, 0.1787, 0.8895], ["Hf", 0.8917, 0.1153, 0.5039], ["Hf", 0.98, 0.0526, 0.7855], ["Hf", 0.266, 0.4503, 0.165], ["O", 0.5039, 0.8007, 0.2331], ["Hf", 0.9407, 0.8252, 0.9468], ["O", 0.1289, 0.7817, 0.5043], ["O", 0.4316, 0.2592, 0.629], ["O", 0.4497, 0.4924, 0.5895], ["O", 0.6925, 0.9421, 0.1859], ["Hf", 0.7285, 0.2319, 0.9776], ["O", 0.3372, 0.2137, 0.3616], ["Al", 0.9505, 0.3458, 0.8255], ["Hf", 0.2809, 0.7536, 0.6216], ["O", 0.9792, 0.4277, 0.5455], ["O", 0.6821, 0.8347, 0.5221], ["O", 0.623, 0.8523, 0.7717], ["O", 0.8672, 0.2088, 0.8593], ["Hf", 0.7499, 0.3253, 0.3115], ["Al", 0.3257, 0.312, 0.9515], ["O", 0.6139, 0.0821, 0.9453], ["Hf", 0.6011, 0.1724, 0.549], ["Hf", 0.5126, 0.4099, 0.7539], ["Al", 0.5441, 0.6248, 0.6025], ["O", 0.2816, 0.9239, 0.6876], ["O", 0.0743, 0.5308, 0.1312], ["O", 0.0683, 0.1268, 0.1989], ["Hf", 0.109, 0.9492, 0.1533], ["Hf", 0.3242, 0.1066, 0.6957], ["O", 0.0183, 0.601, 0.8774], ["Hf", 0.211, 0.8991, 0.869], ["O", 0.0365, 0.8542, 0.7985], ["O", 0.8479, 0.1682, 0.102], ["O", 0.5669, 0.2789, 0.3794], ["Hf", 0.79, 0.4264, 0.5846], ["Al", 0.8961, 0.6163, 0.7589], ["O", 0.6364, 0.8161, 0.9851], ["O", 0.3551, 0.9511, 0.9662], ["Al", 0.1731, 0.6963, 0.362], ["O", 0.1343, 0.7995, 0.0218], ["O", 0.8071, 0.1271, 0.3301], ["O", 0.0586, 0.9973, 0.9768], ["Al", 0.6764, 0.9406, 0.8917], ["Al", 0.5741, 0.891, 0.625], ["Hf", 0.1997, 0.5445, 0.8279], ["Al", 0.0461, 0.3992, 0.3825], ["Al", 0.9581, 0.5477, 0.0238], ["Al", 0.475, 0.168, 0.3012], ["O", 0.2376, 0.9859, 0.2733], ["O", 0.7678, 0.6954, 0.267], ["O", 0.4152, 0.3793, 0.0725], ["O", 0.925, 0.6565, 0.6057], ["Al", 0.9155, 0.7641, 0.2403], ["O", 0.9003, 0.6895, 0.0799], ["O", 0.1873, 0.3177, 0.0339], ["Hf", 0.6459, 0.7159, 0.1362], ["O", 0.0783, 0.5661, 0.391], ["O", 0.1758, 0.5938, 0.6492], ["O", 0.3154, 0.6904, 0.4431], ["O", 0.573, 0.6395, 0.4374], ["Al", 0.5499, 0.9552, 0.2508], ["O", 0.5494, 0.5922, 0.7752], ["O", 0.907, 0.7959, 0.4028], ["O", 0.2681, 0.6393, 0.2254], ["O", 0.0848, 0.7678, 0.2404], ["Hf", 0.442, 0.6399, 0.3198], ["O", 0.7044, 0.5884, 0.6139], ["O", 0.9224, 0.9134, 0.1635], ["Hf", 0.1683, 0.1307, 0.3669], ["O", 0.4944, 0.0348, 0.6349], ["O", 0.8103, 0.7147, 0.8458], ["O", 0.4641, 0.7661, 0.6162], ["O", 0.2104, 0.1616, 0.5676], ["O", 0.2649, 0.7226, 0.8098], ["O", 0.6495, 0.325, 0.6636]]}, "structure_after_r2scan": {"lattice_angstrom": [[11.028, -0.265, -0.109], [-0.265, 10.789, -0.17], [-0.109, -0.17, 11.059]], "sites_fractional": [["O", 0.7181, 0.0608, 0.5912], ["O", 0.1981, 0.3841, 0.5017], ["O", 0.6493, 0.592, 0.9991], ["O", 0.3399, 0.416, 0.8299], ["O", 0.7689, 0.4838, 0.4025], ["Al", 0.8204, 0.0339, 0.1944], ["O", 0.9274, 0.3631, 0.2699], ["O", 0.151, 0.3403, 0.2645], ["O", 0.6736, 0.3508, 0.1389], ["Hf", 0.7515, 0.6871, 0.4508], ["O", 0.7764, 0.2655, 0.4916], ["Al", 0.0025, 0.87, 0.5077], ["O", 0.9395, 0.964, 0.623], ["O", 0.1042, 0.3724, 0.7597], ["Al", 0.1615, 0.6644, 0.1068], ["O", 0.5342, 0.054, 0.3805], ["Al", 0.5689, 0.4552, 0.0623], ["Hf", 0.0174, 0.2859, 0.1291], ["Al", 0.464, 0.0813, 0.9905], ["Hf", 0.3685, 0.3726, 0.4754], ["Al", 0.056, 0.5898, 0.5497], ["O", 0.4835, 0.0958, 0.1563], ["O", 0.253, 0.5686, 0.0076], ["Al", 0.0959, 0.2951, 0.5977], ["O", 0.6017, 0.3628, 0.915], ["O", 0.024, 0.2355, 0.4431], ["O", 0.8433, 0.9613, 0.9039], ["O", 0.8978, 0.3855, 0.004], ["O", 0.8607, 0.4471, 0.7575], ["O", 0.9672, 0.2038, 0.6638], ["O", 0.0267, 0.0022, 0.4197], ["Al", 0.6538, 0.6948, 0.8661], ["O", 0.1649, 0.0798, 0.7984], ["O", 0.371, 0.465, 0.3218], ["O", 0.5237, 0.576, 0.1734], ["O", 0.3914, 0.1813, 0.8822], ["Hf", 0.8835, 0.107, 0.5027], ["Hf", 0.9825, 0.043, 0.7906], ["Hf", 0.2663, 0.4485, 0.1623], ["O", 0.4947, 0.8098, 0.2327], ["Hf", 0.9437, 0.8206, 0.9542], ["O", 0.1231, 0.7712, 0.515], ["O", 0.4296, 0.2618, 0.6232], ["O", 0.4422, 0.4993, 0.5978], ["O", 0.6865, 0.9397, 0.1809], ["Hf", 0.7431, 0.2566, 0.9804], ["O", 0.3362, 0.2132, 0.3637], ["Al", 0.9524, 0.3219, 0.7882], ["Hf", 0.2919, 0.7529, 0.625], ["O", 0.9843, 0.4292, 0.5455], ["O", 0.6826, 0.8348, 0.51], ["O", 0.6456, 0.8619, 0.7641], ["O", 0.879, 0.1986, 0.8641], ["Hf", 0.7527, 0.3205, 0.3098], ["Al", 0.3196, 0.3083, 0.9476], ["O", 0.6226, 0.0909, 0.9445], ["Hf", 0.5945, 0.1768, 0.5453], ["Hf", 0.5122, 0.4089, 0.7551], ["Al", 0.5472, 0.63, 0.6057], ["O", 0.2794, 0.9235, 0.691], ["O", 0.0729, 0.5175, 0.1253], ["O", 0.0581, 0.1247, 0.2054], ["Hf", 0.1077, 0.95, 0.1578], ["Hf", 0.3242, 0.1081, 0.695], ["O", 0.0223, 0.5917, 0.8827], ["Hf", 0.2139, 0.8992, 0.8734], ["O", 0.0343, 0.8487, 0.8036], ["O", 0.8412, 0.1695, 0.1068], ["O", 0.5653, 0.2899, 0.3808], ["Hf", 0.7933, 0.4333, 0.5798], ["Al", 0.9054, 0.6094, 0.7651], ["O", 0.6358, 0.8197, 0.9773], ["O", 0.3615, 0.9563, 0.9657], ["Al", 0.1719, 0.6997, 0.3618], ["O", 0.1369, 0.7977, 0.0251], ["O", 0.8058, 0.1174, 0.3308], ["O", 0.0677, 0.9975, 0.9821], ["Al", 0.684, 0.9487, 0.8934], ["Al", 0.5968, 0.9088, 0.6218], ["Hf", 0.2031, 0.5435, 0.8289], ["Al", 0.0517, 0.3972, 0.3866], ["Al", 0.953, 0.5388, 0.0232], ["Al", 0.4706, 0.1758, 0.2994], ["O", 0.2348, 0.9909, 0.2793], ["O", 0.7578, 0.6985, 0.2578], ["O", 0.4122, 0.3747, 0.0713], ["O", 0.9258, 0.6484, 0.6144], ["Al", 0.9136, 0.7567, 0.2389], ["O", 0.907, 0.6816, 0.0829], ["O", 0.1828, 0.309, 0.0303], ["Hf", 0.6338, 0.7294, 0.1332], ["O", 0.0816, 0.5647, 0.3923], ["O", 0.1827, 0.5894, 0.6489], ["O", 0.3158, 0.7113, 0.4399], ["O", 0.5648, 0.631, 0.4372], ["Al", 0.5485, 0.9656, 0.2468], ["O", 0.5569, 0.5939, 0.7745], ["O", 0.9106, 0.7797, 0.4025], ["O", 0.2623, 0.6393, 0.2277], ["O", 0.0832, 0.7665, 0.2417], ["Hf", 0.4374, 0.6506, 0.3191], ["O", 0.7035, 0.5903, 0.6077], ["O", 0.9191, 0.9076, 0.1629], ["Hf", 0.1635, 0.1339, 0.3726], ["O", 0.4918, 0.0382, 0.6336], ["O", 0.8163, 0.7031, 0.8515], ["O", 0.4733, 0.7724, 0.6207], ["O", 0.2041, 0.159, 0.5709], ["O", 0.2696, 0.725, 0.8138], ["O", 0.6477, 0.3339, 0.6584]]}, "run_times": ["r²SCAN and HSE06 on the channel's crystal in our DFT code (4 atoms): 11 s on 16 vCPUs (Intel Xeon).", "melt, quench and vibrations of the glass with PET-MAD, 6 runs (110 atoms): 1,183 to 3,055 s each on 4 vCPUs (AMD EPYC, Intel Xeon).", "r²SCAN relaxation of the glass in our DFT code, 6 runs (110 atoms): 103 to 421 s each on 16 vCPUs (AMD EPYC, Intel Xeon).", "levels of the glass in our DFT code, once with HSE06 and twice with dielectric-dependent PBE0, 6 runs (110 atoms): 289 to 497 s each on 16 vCPUs (AMD EPYC).", "melt and quench of the insulator on the channel with PET-MAD, 10 runs (287 atoms): 749 to 2,307 s each on 16 vCPUs (AMD EPYC, Intel Xeon).", "r²SCAN relaxation of the stack in our DFT code, 10 runs (377 atoms): 410 to 819 s each on 16 vCPUs (AMD EPYC, Intel Xeon)."]}